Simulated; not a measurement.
{"formula": "CaRhSi2", "space_group": "Cmcm", "property": "optical response and colour of a metal", "method": {"name": "r²SCAN", "program": "dft", "known_error": "In our tests on 21 metals, its reflectance near 633 nm missed the measured one by 4 percentage points in the median, but by 19 to 28 in copper, TiN and AuAl₂, and in an earlier test by 38 in VN."}, "notes": ["The spectrum is that of independent particles, without local fields or spin–orbit coupling. The free electrons' damping isn't calculated, but taken as 0.1 eV. The transitions between bands are smeared by 0.1 eV, and their lifetimes, which would smooth peaks and dips, are left out.", "A reflectance is a flat surface's at normal incidence, and the colour is that of its mirror reflection in daylight. They and ε are means over polarisations. The film is free-standing and has that mean ε, and the sunlight is AM1.5G. The sphere is far smaller than the wavelength, and a value for a range is a mean over photon energy.", "The lowest plasmon is taken as the first energy at which ε₁ rises through zero with an ε₂ under 2, or under 5 if that zero is sharp. The strongest peak of energy loss can lie far higher. Over 8 eV ε₁ often grazes zero, so the plasmon can be many eV wide, and another zero could have counted. Its energy hasn't been tested against measurement."], "caution": "The crystal's structure or ground state is in some doubt; see the notes after the results.", "values": {"unscreened_plasma_energy_of_free_electrons_eV": 5.25, "least_unscreened_plasma_energy_over_polarisations_eV": 3.66, "polarisation_of_plasmon_and_onset": "along c", "lowest_plasmon_eV": 16.4, "interband_onset_eV": null, "reflectance_percent": {"450 nm": 40, "550 nm": 42, "633 nm": 53, "650 nm": 55}, "permittivity_at_633_nm": {"ε1": -3.9, "ε2": 10}, "interband_ε2": {"0.5 eV": 43, "0.75 eV": 26, "1 eV": 19, "1.25 eV": 19, "1.5 eV": 16, "2 eV": 9.5, "3 eV": 9.0, "5 eV": 6.2}, "plasmonic_quality_−ε1/ε2_at_633_nm": 0.38, "colour_CIELAB": {"L*": 72, "a*": 6, "b*": 5, "C*": 8}, "sunlight_absorbed_by_an_opaque_piece_percent": 42, "daylight_through_a_10_nm_film_percent": 42, "width_of_hyperbolic_range_eV": 0.0, "absorption_of_a_small_sphere_in_water_um2_per_um3": {"400 to 700 nm": 24, "700 to 1350 nm": 7.4}, "mean_interband_ε2_from_800_to_2500_nm": 22}, "structure": {"cell": {"a": 4.296, "b": 17.222, "c": 3.925}, "sites": [["Ca", "4c", 0, 0.1044, 0.25], ["Rh", "4c", 0, 0.3226, 0.25], ["Si", "4c", 0, 0.4604, 0.25], ["Si", "4c", 0, 0.7537, 0.25]], "relaxed_in": "r²SCAN", "starting_structure": "a calculated one from the Open Quantum Materials Database"}, "ground_state": {"method": "r²SCAN", "program": "dft", "energy_above_hull_meV_per_atom": 38, "magnetic_order": "none"}, "notes_on_the_results": {"notes": ["The free electrons' plasma energy is 5.25 eV (5.2 along a, 3.7 along b and 6.5 along c). The plasmon is given for light polarised along c, where the crystal conducts best. That polarisation's ε₁ first rises through zero at 2.34 eV, but with an ε₂ of 7.5 that is too damped to count as a plasmon. The lowest zero that is sharp, or has little loss, is the plasmon at 16.40 eV.", "For light polarised along c, the ε₂ of the transitions between bands is already over 1 at 0.3 eV, the lowest energy that is looked at, so no onset is given. A clear window, in which it stays under 1 just above the plasmon, is looked for only where the plasmon lies under 5 eV.", "At 633 nm, depending on the polarisation, it reflects 54% along a, 51% along b and 54% along c, a contrast of 3 points.", "The absorption of a small sphere of it in water has no strong, clear peak between 0.5 and 5 eV, but rises to 65 μm² per μm³ by 5 eV. The sphere's plasmon needs ε₁ near −3.5 and a small ε₂.", "From 3.81 eV to 6.99 eV, ε₁ is negative for one polarisation and positive for another, and that is the widest of several such stretches. But to count as hyperbolic it has to be larger in size than ε₂ in both, and no such range is 0.05 eV wide. Within that stretch it comes nearest at 4.65 eV, where ε is 2.6 + 6.8i along a, −3.1 + 8.0i along b and −1.2 + 6.2i along c.", "The remaining notes are on the crystal's structure and ground state.", "The crystal lies 38 meV per atom above another structure of this formula, one from Alexandria in space group P2_1/m."]}, "run_times": {"this_property": ["r²SCAN single point with independent-particle optics (8 atoms, 432 k-points, 216-point k-mesh for the optics, 101 bands, k·p interpolation between the k-points): 76 s on 4 vCPUs (AMD EPYC)."]}}